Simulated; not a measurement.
{"formula": "NaScCl4", "space_group": "Pbcn", "property": "orbital make-up of the electronic states", "method": {"name": "r²SCAN+rVV10, with Löwdin's projections of the states", "program": "our DFT code", "known_error": "In our tests on 61 crystals, our DFT code and VASP agreed within 0.05 eV on a centre and 1 point on a share nine times in ten, but another choice of orbitals often changes a share by 10 to 60% of itself, and typically moves a centre by 0.1 eV, or by 0.3 for an early metal's d and 0.7 for a metal's p."}, "notes": ["Our DFT code projects the states on free atoms' orbitals, made orthogonal by Löwdin's method, and our own script averages over energy, so counts and shares are approximate.", "A shell's centre is the mean energy of the middle 80% of its filled states, over all its element's atoms, and its marks are the means around their 10% and 90% points. Its count includes its share of the bonds, so a formally empty shell has one too.", "Energies are from the valence-band top, and states are counted down to −17 eV. A shell may have gaps between its marks, so its centre is a mean and needn't be a level. Weight in a distant band can pull a mark far out, and the centre too.", "The shares of the highest filled and the lowest empty state are means over any states that are degenerate with them. Those within 0.3 eV can differ, since a flatter band nearby can outweigh that state.", "The rest of the states lies in shells that aren't named, such as most elements' outer s, or in no orbital, as between the atoms. Most metals' empty p shells aren't projected on, so their neighbours' counts and shares take in part of that weight.", "The d shell of Sc is wide enough to take in part of the neighbours' states, so its weight in the filled states can be too high.", "The remaining notes are on the crystal's structure and ground state.", "The gap of a halide in r²SCAN+rVV10 is typically 25 to 35% too narrow, by our tests."], "caution": "The crystal's structure or ground state is in some doubt; see the notes after the results.", "values": {"filled_shells": {"Sc 3d": {"electrons_per_atom": 1.5, "centre_eV": null, "lower_mark_eV": null, "upper_mark_eV": -0.8}, "Cl 3p": {"electrons_per_atom": 5.5, "centre_eV": -1.37, "lower_mark_eV": -2.7, "upper_mark_eV": -0.3}}, "shares_within_0.3_eV_of_the_valence_band_top_percent": {"Cl 3p": 98, "Sc 3d": 2, "the rest": 1}, "shares_within_0.3_eV_of_the_conduction_band_bottom_percent": {"Sc 3d": 87, "Cl 3p": 9, "the rest": 4}, "shares_of_the_highest_filled_state_percent": {"Cl 3p": 99, "Sc 3d": 1}, "shares_of_the_lowest_empty_state_percent": {"Sc 3d": 85, "Cl 3p": 10, "the rest": 5}}, "structure": {"cell": {"a": 6.092, "b": 15.35, "c": 6.347}, "sites": [["Na", "4c", 0, 0.1797, 0.25], ["Sc", "4c", 0, 0.4289, 0.25], ["Cl", "8d", 0.2298, 0.4498, 0.574], ["Cl", "8d", 0.239, 0.3205, 0.1038]], "relaxed_in": "r²SCAN+rVV10", "starting_structure": "a measured one from the Crystallography Open Database"}, "ground_state": {"method": "r²SCAN+rVV10", "program": "our DFT code", "energy_above_hull_meV_per_atom": 1, "magnetic_order": "none"}, "notes_on_the_results": {"notes": ["Part of Sc 3d lies far down, among the s bands, which pull its lower mark down to −10.5 eV, and can pull its centre too, which comes out at −2.46 eV, so neither is given as a value.", "The remaining notes are on the crystal's structure and ground state.", "Learned potentials relaxed some other structures of this formula and put them higher, and DFT didn't calculate them, so one may still be lower."]}, "run_times": {"this_property": ["Our DFT code, r²SCAN+rVV10 single point with density of states (24 atoms, 48 k-points, 324-point k-mesh for the density of states): 41 s on 16 vCPUs (AMD EPYC)."]}}